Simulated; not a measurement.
{"formula": "Al3CrS6", "space_group": "R3", "property": "surface energy and band edges", "of": {"face": "(1 0 -1 4)", "terminations": ["half a plane of S, with S at 0.90 Å, S at 0.99 Å and Al at 1.16 Å beneath it as cut", "half a plane of S, with S at 0.09 Å and Cr at 0.23 Å beneath it as cut"]}, "method": {"name": "r²SCAN on a slab", "program": "dft"}, "notes": ["The cut leaves half of one plane on each side, and a face that ends in a whole plane can have very different values.", "The cut breaks 10.2 Al–S (2.39 to 2.44 Å) and 4.6 Cr–S (2.39 to 2.43 Å) bonds per nm², for the two new faces together.", "The slab's two sides differ, so its energy and stress are their means, and any pair of numbers is in the order of the terminations.", "The slab is bare and stoichiometric. A learned potential (PET-OMat) chose its cut.", "The remaining notes are on the crystal's structure and ground state.", "r²SCAN can choose the wrong magnetic order, or give one to a crystal that really has none."], "caution": "Some of these results are doubtful; see the notes after them.", "values": {"mean_surface_energy_J_per_m2": null, "ionisation_energy_eV": null, "electron_affinity_eV": null}, "structure": {"cell": {"a": 6.009, "c": 16.947}, "sites": [["Al", "3a", 0, 0, 0], ["Al", "3a", 0, 0, 0.1782], ["Al", "3a", 0, 0, 0.4976], ["Cr", "3a", 0, 0, 0.8225], ["S", "9b", 0.0099, 0.3216, 0.0878], ["S", "9b", 0.0208, 0.6771, 0.5778]], "relaxed_in": "r²SCAN", "starting_structure": "a calculated one from the Alexandria database", "slab": {"atoms": 120, "thickness_A": 19.7, "surface_cell": {"a": 8.95, "b": 12.02, "gamma": 90.0}}}, "ground_state": {"method": "r²SCAN", "program": "dft", "energy_above_hull_meV_per_atom": 38, "magnetic_order": "antiferromagnetic"}, "notes_on_the_results": {"notes": ["As cut, the slab has an electric field inside, from a polar cut or from charge that passes between its sides, and it wasn't relaxed. Another termination of this face needn't have one. Such a field tilts a slab's levels, and makes its energy depend on its thickness. So its figures are unreliable, and none is given as a value.", "The remaining notes are on the crystal's structure and ground state.", "Without a U, the gap in r²SCAN of a compound with moments on an open d shell can be several times too narrow."], "on_the_method": {"known_error": "None applies, since it gives no value."}}, "run_times": {"this_property": ["The learned potential PET-OMat, first guess at the structure, which DFT may not use (20 atoms): 7 s on 4 vCPUs (AMD EPYC).", "The learned potential PET-OMat, screening and relaxations of candidate slabs, 6 runs: from 54 s (at most 96 atoms, 1 face) to 5.5 min (at most 200 atoms, 2 faces) on 16 vCPUs, summing to 14 min.", "r²SCAN single point, 27 runs (spin-polarised): from 6 s (20 atoms, 40 k-points) to 20 min (120 atoms, 35 k-points, cell with vacuum) on 16 vCPUs, summing to 82 min.", "r²SCAN relaxation in a fixed cell, 5 runs (spin-polarised, cell with vacuum): from 52 s (40 atoms, 6 k-points, 7 steps) to 15 min (100 atoms, 18 k-points, 11 steps) on 16 vCPUs, summing to 22 min.", "r²SCAN single point with band energies, 3 runs (spin-polarised): from 7 s (20 atoms, 24 k-points, bands at 1 k-point) to 11 min (100 atoms, 36 k-points, bands at 17 k-points, cell with vacuum) on 16 vCPUs, summing to 13 min.", "HSE06 single point with band energies (20 atoms, 24 k-points, bands at 3 k-points, spin-polarised): 62 s on 16 vCPUs (AMD EPYC).", "HSE06 single point, 2 runs (spin-polarised, cell with vacuum): 2.6 min (40 atoms, 6 k-points) and 12 min (60 atoms, 8 k-points) on 16 vCPUs (AMD EPYC).", "Together these used 39 vCPU-hours.", "These runs were for 6 cuts of its faces together."]}}